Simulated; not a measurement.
{"material": "amorphous SiO₂/largely crystalline HfO₂ with an oxide layer of Ac, at 10.9×10¹⁴ cations/cm²", "family": "thinner and thicker dipole layers between amorphous silica and largely crystalline hafnia", "design": {"dopant": "Ac", "codopant": null, "share": 50, "cations": 12}, "added_cations_1e14_per_cm2": {"Ac": 10.88}, "method": "Learned potentials made this structure. NEP89 quenched the two films, and PET-MAD relaxed them, and then, with every mass set to 25 u, melted the middle of the stack at 5000 K, held it at 3200 K for 4.5 ps, cooled it to 1400 K in 9 ps and then to 100 K, and relaxed it. r²SCAN at 500 eV (PAW, Γ point, dipole correction) then relaxed it for up to 12 steps, towards 0.12 eV/Å. Atoms tagged 0 stayed where the potentials put them, and those tagged 2 moved as one body. The undoped stacks' and crystalline oxides' values were calculated beforehand in the DFT code, with the same PAW files. A threshold shift is the vacuum step of a blank, which is the same stack with a layer of HfO₂, less this stack's. The blank's layer has as many cations as this one. What HSE06 adds to the blank is taken from a blank with eight. No cell was tested for whether bonds still join the silica to the hafnia.", "check_against_measurements": "At this dose the method failed its check. With La, Al and Y, mean shifts from the blank were 0.37 V off, where predicting no shift gives 0.29, though the three came out in the measured order. From the stack with no layer, which wasn't the check's zero, they were 0.20 V off. The measured values were interpolated or scaled from other doses, and the other elements and quantities are unchecked at this one. No measured shift was compared for Ac.", "limits": "There is no silicon channel, gate metal or fixed charge, and the layer was put at the interface by hand. The potentials have no explicit long-range electrostatics. PET-MAD's energies favour large dipoles more than r²SCAN's do, so it probably exaggerates differences between layers. The slab's free faces can set its gap. The melt's height is fixed by an assumed volume for each oxide, which the added thickness mostly repeats.", "note": "This is one small glass. Its step scatters from glass to glass by 0.6 to 1.2 V, depending on the layer, so only the mean of many is a prediction. A state's shares are as the DFT code divides it among the atoms, and another division would give other shares.", "zero_of_the_shifts": "The blank only adds HfO₂ to HfO₂, which should shift nothing, yet its vacuum step lies 0.41 ± 0.05 V from that of the stack with no layer, for an unknown cause. So the zero of these shifts is unsure by about that much, and those from the blank were mostly more negative than the measured ones.", "threshold_shift_of_all_cells_V": {"mean": -0.761, "standard_error": 0.081, "cells": 127, "mean_from_the_stack_with_no_layer": -0.349}, "r2SCAN": {"vacuum_step_hafnia_less_silica_eV": 0.148, "slab_gap_eV": 3.529, "highest_filled_state_shares": {"O": 0.88, "Si": 0.0, "Hf": 0.01, "Ac": 0.1}, "lowest_empty_state_shares": {"O": 0.65, "Si": 0.13, "Hf": 0.02, "Ac": 0.21}, "threshold_shift_V": -1.834, "largest_force_left_eV_per_angstrom": 0.337, "dopants": {"Ac": {"effective_coordination_number": 5.6, "oxygen_bond_angstrom": 2.527, "share_of_its_oxygens_on_Si": 0.51, "share_of_its_oxygens_on_Hf": 0.41}}, "Si_O_Si_bridges": 40, "oxygens_on_one_Si": 16, "O_O_bonds": 0}, "structure_from_the_learned_potentials": {"cell_angstrom": [10.5, 10.5, 32.0], "elements": "O O O O O Si O Si O O O O Si O Si O Si O Si O O O O Si O Si Si Si O Si O O O Si O Si Si O Si Si O O Si O O Si O Si O O O O O O O Si Si O O O O Si O O O O O O Si O O Si O Hf O O O O Hf Hf O O Hf O O Hf O O Hf O Hf O O O O O Hf O Hf O O O O O O O Hf O O O Hf Hf Hf O O Hf O Hf Hf O O O Hf Hf Hf O O O O O O Hf Hf Hf O O Hf O O O O O O Hf O O Ac Ac O Ac Ac O O O Ac Ac O Ac O O O Ac O O Ac O O O Ac O O Ac O Ac", "tags": "000101110101011001100000000101101110000000101101110011000101111110111101122221211211221121212222121122221221211221121212221111222112111211111212111111111111111111111111111111", "positions_angstrom": [[1.98, 3.914, 8.237], [7.871, 2.614, 8.354], [5.545, 5.747, 6.859], [5.033, 7.983, 10.631], [4.013, 0.08, 6.278], [3.503, 2.804, 12.504], [2.005, 3.498, 12.211], [1.912, 4.981, 11.484], [9.98, 6.447, 5.477], [9.239, 7.329, 11.869], [4.756, 4.007, 8.626], [5.234, 10.053, 12.224], [0.583, 4.335, 8.966], [6.995, 9.612, 10.35], [4.168, 8.892, 11.734], [0.914, 9.46, 9.216], [7.845, 2.907, 6.74], [7.043, 9.421, 16.611], [2.067, 10.463, 9.837], [8.814, 4.104, 6.218], [8.344, 1.584, 5.904], [6.611, 7.559, 8.536], [1.002, 4.284, 5.823], [5.262, 9.753, 6.895], [1.362, 9.98, 6.702], [8.335, 0.04, 6.426], [10.143, 5.045, 6.317], [10.413, 0.73, 11.648], [5.351, 8.254, 6.271], [8.262, 2.454, 12.375], [3.259, 1.493, 13.395], [2.798, 0.661, 8.53], [7.606, 1.76, 15.404], [6.815, 10.166, 11.909], [4.363, 9.945, 16.612], [9.176, 7.733, 6.115], [5.084, 4.227, 7.057], [10.095, 8.07, 7.412], [2.203, 3.553, 6.649], [0.196, 9.522, 7.767], [6.27, 3.27, 6.489], [4.989, 9.603, 8.482], [5.512, 8.78, 16.833], [9.394, 0.018, 7.682], [9.247, 0.905, 10.397], [4.54, 4.207, 10.236], [2.123, 1.965, 6.344], [8.334, 7.747, 13.136], [7.677, 9.279, 12.957], [5.815, 4.941, 10.866], [6.756, 10.362, 6.766], [8.835, 9.25, 5.498], [3.242, 5.153, 10.561], [3.688, 8.022, 12.964], [10.26, 2.956, 9.139], [2.582, 0.539, 6.931], [6.294, 7.138, 6.988], [3.024, 9.602, 10.816], [7.734, 7.048, 6.307], [7.869, 3.539, 13.492], [8.274, 3.216, 10.886], [7.733, 3.379, 15.191], [4.314, 3.792, 13.506], [7.093, 6.684, 13.008], [1.287, 1.017, 10.807], [10.331, 5.324, 7.92], [7.222, 1.208, 12.257], [0.649, 5.02, 10.413], [8.888, 2.3, 9.612], [4.235, 2.779, 11.017], [3.7, 4.014, 6.24], [5.902, 8.73, 9.492], [1.75, 2.572, 22.842], [1.756, 7.534, 24.996], [5.254, 0.851, 26.523], [0.006, 1.164, 24.697], [5.252, 3.658, 26.461], [5.519, 8.331, 18.421], [8.757, 2.284, 24.99], [5.265, 1.59, 20.875], [10.062, 9.945, 17.789], [1.754, 0.851, 26.518], [3.461, 4.059, 22.347], [10.44, 7.849, 20.828], [5.257, 8.911, 26.469], [5.257, 7.535, 25.0], [5.24, 8.258, 22.651], [1.71, 7.778, 22.794], [3.507, 10.2, 26.095], [5.233, 5.106, 22.402], [0.007, 10.202, 26.093], [7.16, 5.19, 20.454], [3.505, 1.166, 24.703], [8.756, 6.099, 26.52], [5.251, 6.098, 26.523], [7.01, 8.943, 24.518], [1.725, 1.268, 21.216], [0.005, 6.418, 24.701], [0.049, 1.498, 18.13], [8.78, 10.357, 22.671], [1.754, 6.098, 26.516], [3.505, 6.418, 24.7], [1.752, 3.658, 26.456], [7.005, 6.419, 24.708], [0.046, 2.55, 20.909], [3.499, 3.688, 24.506], [0.003, 4.947, 26.085], [8.737, 5.106, 22.519], [0.005, 8.938, 24.515], [5.264, 2.509, 22.714], [0.019, 3.987, 22.378], [3.502, 4.948, 26.087], [5.254, 2.284, 24.994], [3.336, 2.65, 20.842], [7.313, 7.957, 20.824], [7.007, 10.201, 26.099], [1.739, 5.132, 22.516], [1.754, 2.283, 24.987], [8.816, 1.339, 21.255], [1.759, 8.909, 26.464], [8.754, 3.66, 26.459], [0.0, 3.689, 24.502], [1.642, 6.538, 20.863], [8.837, 6.468, 20.907], [10.482, 9.143, 22.388], [7.166, 2.666, 20.905], [7.004, 3.692, 24.508], [7.006, 1.169, 24.709], [8.757, 8.91, 26.472], [8.769, 7.795, 22.839], [3.832, 0.172, 21.204], [7.004, 4.949, 26.092], [6.982, 4.069, 22.385], [3.324, 9.087, 22.39], [10.439, 0.056, 20.79], [8.76, 0.852, 26.52], [7.165, 9.116, 22.452], [8.8, 2.577, 22.859], [3.277, 5.248, 20.492], [1.154, 8.331, 16.092], [10.488, 5.244, 20.645], [3.514, 8.942, 24.513], [1.829, 1.139, 19.039], [8.757, 7.537, 25.001], [0.56, 3.48, 17.89], [9.811, 1.963, 12.641], [7.853, 5.856, 10.721], [5.103, 5.963, 14.151], [3.093, 8.08, 20.648], [9.091, 10.246, 15.38], [2.879, 3.515, 18.543], [6.817, 0.12, 21.003], [0.029, 10.003, 12.65], [1.679, 6.036, 12.606], [4.825, 1.623, 15.285], [1.166, 3.239, 14.922], [9.194, 7.849, 14.493], [10.47, 6.075, 17.153], [8.721, 6.801, 18.828], [1.649, 6.774, 18.751], [5.222, 7.493, 15.891], [2.178, 9.063, 17.99], [3.14, 2.731, 16.313], [8.968, 4.066, 15.958], [7.402, 3.566, 18.633], [0.178, 1.363, 16.134], [1.692, 10.327, 22.627], [1.408, 5.418, 15.472], [5.193, 6.807, 20.378], [8.697, 1.565, 19.029], [5.311, 2.495, 19.02], [8.037, 9.19, 18.847], [6.299, 3.995, 15.659], [1.241, 7.961, 13.77]]}, "structure_after_r2SCAN": {"cell_angstrom": [10.5, 10.5, 32.0], "elements": "O O O O O Si O Si O O O O Si O Si O Si O Si O O O O Si O Si Si Si O Si O O O Si O Si Si O Si Si O O Si O O Si O Si O O O O O O O Si Si O O O O Si O O O O O O Si O O Si O Hf O O O O Hf Hf O O Hf O O Hf O O Hf O Hf O O O O O Hf O Hf O O O O O O O Hf O O O Hf Hf Hf O O Hf O Hf Hf O O O Hf Hf Hf O O O O O O Hf Hf Hf O O Hf O O O O O O Hf O O Ac Ac O Ac Ac O O O Ac Ac O Ac O O O Ac O O Ac O O O Ac O O Ac O Ac", "tags": "000101110101011001100000000101101110000000101101110011000101111110111101122221211211221121212222121122221221211221121212221111222112111211111212111111111111111111111111111111", "positions_angstrom": [[1.98, 3.914, 8.237], [7.871, 2.614, 8.354], [5.545, 5.747, 6.859], [4.97, 8.031, 10.602], [4.013, 0.08, 6.278], [3.541, 2.825, 12.383], [2.01, 3.441, 12.034], [1.956, 4.958, 11.412], [9.98, 6.447, 5.477], [9.288, 7.382, 12.345], [4.756, 4.007, 8.626], [5.2, 10.109, 12.159], [0.583, 4.335, 8.966], [6.98, 9.645, 10.329], [4.132, 8.975, 11.686], [0.914, 9.46, 9.216], [7.845, 2.907, 6.74], [6.437, 10.26, 16.012], [2.024, 10.52, 9.832], [8.814, 4.104, 6.218], [8.344, 1.584, 5.904], [6.611, 7.559, 8.536], [1.002, 4.284, 5.823], [5.262, 9.753, 6.895], [1.362, 9.98, 6.702], [8.335, 0.04, 6.426], [10.143, 5.045, 6.317], [10.335, 0.863, 11.578], [5.351, 8.254, 6.271], [8.143, 2.602, 12.285], [3.398, 1.537, 13.289], [2.798, 0.661, 8.53], [7.601, 2.303, 14.966], [6.769, 10.269, 11.87], [3.811, 10.429, 16.128], [9.176, 7.733, 6.115], [5.084, 4.227, 7.057], [10.095, 8.07, 7.412], [2.203, 3.553, 6.649], [0.196, 9.522, 7.767], [6.27, 3.27, 6.489], [4.989, 9.603, 8.482], [5.074, 9.408, 16.404], [9.394, 0.018, 7.682], [9.193, 0.929, 10.336], [4.584, 4.253, 10.22], [2.123, 1.965, 6.344], [8.144, 7.916, 13.38], [7.663, 9.458, 12.929], [5.858, 5.024, 10.764], [6.756, 10.362, 6.766], [8.835, 9.25, 5.498], [3.258, 5.196, 10.484], [3.545, 8.121, 12.871], [10.26, 2.956, 9.139], [2.582, 0.539, 6.931], [6.294, 7.138, 6.988], [2.972, 9.683, 10.802], [7.734, 7.048, 6.307], [7.804, 3.969, 13.097], [8.235, 3.275, 10.772], [7.68, 3.916, 14.826], [4.325, 3.943, 13.254], [6.887, 6.913, 13.088], [1.219, 1.099, 10.736], [10.331, 5.324, 7.92], [7.12, 1.35, 12.143], [0.648, 5.067, 10.388], [8.869, 2.333, 9.588], [4.275, 2.794, 10.9], [3.7, 4.014, 6.24], [5.904, 8.73, 9.496], [1.402, 3.711, 22.309], [1.383, 8.72, 24.446], [4.88, 2.037, 25.974], [-0.368, 2.35, 24.147], [4.879, 4.844, 25.912], [5.173, 9.283, 18.043], [8.384, 3.47, 24.441], [4.906, 2.706, 20.324], [9.733, 10.901, 17.443], [1.38, 2.037, 25.969], [3.1, 5.168, 21.809], [10.1, 8.952, 20.308], [4.884, 10.097, 25.92], [4.884, 8.721, 24.45], [4.872, 9.387, 22.146], [1.339, 8.918, 22.291], [3.134, 11.386, 25.545], [4.879, 6.209, 21.931], [-0.366, 11.388, 25.543], [6.798, 6.288, 19.97], [3.132, 2.352, 24.154], [8.383, 7.285, 25.971], [4.878, 7.284, 25.974], [6.637, 10.129, 23.969], [1.394, 2.379, 20.686], [-0.368, 7.604, 24.152], [-0.247, 2.447, 17.681], [8.408, 11.496, 22.117], [1.381, 7.284, 25.967], [3.132, 7.604, 24.151], [1.379, 4.844, 25.906], [6.632, 7.605, 24.158], [-0.31, 3.655, 20.383], [3.126, 4.874, 23.956], [-0.37, 6.133, 25.536], [8.382, 6.247, 22.002], [-0.368, 10.124, 23.966], [4.902, 3.634, 22.19], [-0.358, 5.113, 21.819], [3.128, 6.134, 25.538], [4.881, 3.47, 24.445], [3.006, 3.769, 20.299], [6.978, 9.09, 20.305], [6.634, 11.387, 25.55], [1.352, 6.249, 22.008], [1.381, 3.469, 24.438], [8.451, 2.459, 20.699], [1.386, 10.095, 25.915], [8.381, 4.846, 25.91], [-0.373, 4.875, 23.953], [1.269, 7.622, 20.359], [8.474, 7.597, 20.358], [10.113, 10.278, 21.828], [6.79, 3.772, 20.359], [6.63, 4.878, 23.959], [6.633, 2.355, 24.16], [8.384, 10.096, 25.923], [8.408, 8.954, 22.323], [3.483, 1.302, 20.727], [6.631, 6.135, 25.542], [6.636, 5.186, 21.828], [2.955, 10.214, 21.843], [10.088, 1.186, 20.27], [8.387, 2.038, 25.971], [6.796, 10.258, 21.895], [8.419, 3.719, 22.314], [2.937, 6.342, 20.05], [0.69, 9.267, 15.652], [10.112, 6.34, 20.104], [3.141, 10.128, 23.964], [1.53, 2.14, 18.583], [8.384, 8.723, 24.451], [0.292, 4.4, 17.399], [9.695, 2.102, 12.556], [7.924, 5.884, 11.077], [4.694, 6.212, 14.149], [2.692, 9.193, 20.128], [9.268, 10.758, 14.99], [2.572, 4.701, 18.014], [6.421, 1.234, 20.472], [-0.064, 10.159, 12.583], [1.712, 5.895, 12.644], [4.745, 2.123, 15.239], [1.022, 4.117, 14.646], [8.796, 8.109, 14.823], [10.05, 6.947, 16.793], [8.338, 7.87, 18.336], [1.327, 7.694, 18.302], [4.902, 7.921, 15.783], [1.764, 10.023, 17.614], [3.114, 3.847, 15.873], [8.904, 4.745, 15.442], [7.057, 4.644, 18.067], [0.154, 2.137, 15.751], [1.326, 11.45, 22.096], [1.418, 6.356, 15.354], [4.846, 7.868, 19.959], [8.334, 2.623, 18.504], [4.986, 3.46, 18.435], [7.534, 10.309, 18.262], [6.277, 4.515, 15.426], [1.094, 8.087, 13.587]]}, "run_times": ["melt and quench of 2 cells with the learned potential PET-MAD, 64 runs (174 atoms): 2,699 to 5,147 s each on 4 vCPUs (AMD EPYC, Intel Xeon).", "r²SCAN relaxation, 128 runs (174 atoms): 419 to 4,135 s each on 16 vCPUs (AMD EPYC, Intel Xeon).", "a step, with no result as it stopped with an error, 8 runs: 7 to 9 s each on 16 vCPUs (AMD EPYC, Intel Xeon)."]}